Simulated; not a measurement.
{"formula": "YAgAl", "space_group": "Pnma", "property": "orbital make-up of the electronic states", "method": {"name": "r²SCAN, with Löwdin's projections of the states", "program": "our DFT code", "known_error": "In our tests on 61 crystals, our DFT code and VASP agreed within 0.05 eV on a centre and 1 point on a share nine times in ten, but another choice of orbitals often changes a share by 10 to 60% of itself, and typically moves a centre by 0.1 eV, or by 0.3 for an early metal's d and 0.7 for a metal's p."}, "notes": ["Our DFT code projects the states on free atoms' orbitals, made orthogonal by Löwdin's method, and our own script averages over energy, so counts and shares are approximate.", "A shell's centre is the mean energy of the middle 80% of its filled states, over all its element's atoms, and its marks are the means around their 10% and 90% points. Its count includes its share of the bonds, so a formally empty shell has one too.", "Energies are from the Fermi level, and states are counted down to −12 eV, or −17 for Y 4d and Al 3p. A shell may have gaps between its marks, so its centre is a mean and needn't be a level. Weight in a distant band can pull a mark far out, and the centre too.", "Densities of states are of both spins, and are converged to about 5%, except beside narrow peaks and in dips. Those at the Fermi level are averaged over about 0.1 eV, so beside a steep edge they take in its tail.", "The rest of the states lies in shells that aren't named, such as most elements' outer s, or in no orbital, as between the atoms. Most metals' empty p shells aren't projected on, so their neighbours' counts and shares take in part of that weight.", "The d shell of Y is wide enough to take in part of the neighbours' states, so its weight in the filled states and at the Fermi level can be too high."], "caution": "The crystal's structure or ground state is in some doubt; see the notes after the results.", "values": {"filled_shells": {"Y 4d": {"electrons_per_atom": 2.0, "centre_eV": -2.05, "lower_mark_eV": -5.8, "upper_mark_eV": -0.2}, "Ag 4d": {"electrons_per_atom": 9.7, "centre_eV": -5.43, "lower_mark_eV": -6.0, "upper_mark_eV": -4.7}, "Al 3p": {"electrons_per_atom": 2.6, "centre_eV": -2.09, "lower_mark_eV": -5.5, "upper_mark_eV": -0.4}}, "states_at_the_fermi_level_per_eV_per_atom": 0.51, "mean_states_per_eV_per_atom_in_ranges_from_the_fermi_level": {"−1.5 to 0 eV": 0.62, "−0.3 to 0 eV": 0.59, "0 to 0.3 eV": 0.47, "0 to 1.5 eV": 0.54}, "shares_at_the_fermi_level_percent": {"Y 4d": 53, "Al 3p": 33, "Ag 4d": 5, "the rest": 10}, "states_at_the_fermi_level_per_eV_per_atom_of_its_element": {"Y 4d": 0.81, "Ag 4d": 0.074, "Al 3p": 0.51}}, "structure": {"cell": {"a": 7.22, "b": 4.561, "c": 7.816}, "sites": [["Y", "4c", 0.0051, 0.25, 0.2094], ["Ag", "4c", 0.2955, 0.25, 0.9143], ["Al", "4c", 0.1939, 0.25, 0.5844]], "relaxed_in": "r²SCAN", "starting_structure": "a calculated one from the Alexandria database"}, "ground_state": {"method": "r²SCAN", "program": "our DFT code", "energy_above_hull_meV_per_atom": 19, "magnetic_order": "none"}, "notes_on_the_results": {"notes": ["Within 1.5 eV of the Fermi level the density of states, per eV and atom and averaged over about 0.1 eV, is highest (0.96) at +0.60 eV. It stays above half of that from +0.38 to +0.97 eV. Within 1.5 eV of the Fermi level it is lowest (0.36) at +1.30 eV.", "The remaining notes are on the crystal's structure and ground state.", "The crystal lies 19 meV per atom above another structure of this formula, one built by analogy with a form of CeAgGa, in space group Imm2."]}, "run_times": {"this_property": ["Our DFT code, r²SCAN single point with density of states (12 atoms, 200 k-points, 1,215-point k-mesh for the density of states): 21 s on 16 vCPUs (AMD EPYC)."]}}